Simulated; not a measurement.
{"formula": "Ca3RuGa3Ge2", "space_group": "P-62m", "property": "orbital make-up of the electronic states", "method": {"name": "r²SCAN, with Löwdin's projections of the states", "program": "our DFT code", "known_error": "In our tests on 61 crystals, our DFT code and VASP agreed within 0.05 eV on a centre and 1 point on a share nine times in ten, but another choice of orbitals often changes a share by 10 to 60% of itself, and typically moves a centre by 0.1 eV, or by 0.3 for an early metal's d and 0.7 for a metal's p."}, "notes": ["Our DFT code projects the states on free atoms' orbitals, made orthogonal by Löwdin's method, and our own script averages over energy, so counts and shares are approximate.", "A shell's centre is the mean energy of the middle 80% of its filled states, over all its element's atoms, and its marks are the means around their 10% and 90% points. Its count includes its share of the bonds, so a formally empty shell has one too.", "Energies are from the Fermi level, and states are counted down to −12 eV, or −17 for Ga 4s, Ga 4p, Ge 4s and Ge 4p. A shell may have gaps between its marks, so its centre is a mean and needn't be a level. Weight in a distant band can pull a mark far out, and the centre too.", "Densities of states are of both spins, and are converged to about 5%, except beside narrow peaks and in dips. Those at the Fermi level are averaged over about 0.1 eV, so beside a steep edge they take in its tail.", "The rest of the states lies in shells that aren't named, such as most elements' outer s, or in no orbital, as between the atoms. Most metals' empty p shells aren't projected on, so their neighbours' counts and shares take in part of that weight.", "The empty d shell of Ca is projected on for the shares, and not for the counts.", "The d shell of Ca is wide enough to take in part of the neighbours' states, so its weight at the Fermi level can be too high."], "values": {"filled_shells": {"Ru 4d": {"electrons_per_atom": 7.7, "centre_eV": -1.5, "lower_mark_eV": -3.2, "upper_mark_eV": -0.6}, "Ga 4s": {"electrons_per_atom": 1.2, "centre_eV": -6.38, "lower_mark_eV": -9.4, "upper_mark_eV": -2.6}, "Ga 4p": {"electrons_per_atom": 2.3, "centre_eV": -3.1, "lower_mark_eV": -8.0, "upper_mark_eV": -0.7}, "Ge 4s": {"electrons_per_atom": 1.5, "centre_eV": -8.17, "lower_mark_eV": -9.8, "upper_mark_eV": -3.7}, "Ge 4p": {"electrons_per_atom": 3.5, "centre_eV": -2.02, "lower_mark_eV": -5.4, "upper_mark_eV": -0.6}}, "states_at_the_fermi_level_per_eV_per_atom": 0.61, "mean_states_per_eV_per_atom_in_ranges_from_the_fermi_level": {"−1.5 to 0 eV": 0.74, "−0.3 to 0 eV": 0.44, "0 to 0.3 eV": 0.67, "0 to 1.5 eV": 0.29}, "shares_at_the_fermi_level_percent": {"Ga 4p": 30, "Ru 4d": 22, "Ca 3d": 21, "Ge 4p": 15, "Ga 4s": 4, "Ge 4s": 1, "the rest": 7}, "states_at_the_fermi_level_per_eV_per_atom_of_its_element": {"Ca 3d": 0.38, "Ru 4d": 1.23, "Ga 4s": 0.072, "Ga 4p": 0.54, "Ge 4s": 0.025, "Ge 4p": 0.42}}, "structure": {"cell": {"a": 6.915, "c": 4.343}, "sites": [["Ca", "3f", 0.4171, 0, 0], ["Ru", "1a", 0, 0, 0], ["Ga", "3g", 0.7698, 0, 0.5], ["Ge", "2d", "1/3", "2/3", 0.5]], "relaxed_in": "r²SCAN", "starting_structure": "a calculated one from the Alexandria database"}, "ground_state": {"method": "r²SCAN", "program": "our DFT code", "energy_above_hull_meV_per_atom": 116, "magnetic_order": "none"}, "notes_on_the_results": {"notes": ["Within 1.5 eV of the Fermi level the density of states, per eV and atom and averaged over about 0.1 eV, is highest (1.36) at −0.95 eV. It stays above half of that from −1.48 to −0.68 eV. Within 1.5 eV of the Fermi level it is lowest (0.053) at +1.05 eV."]}, "run_times": {"this_property": ["Our DFT code, r²SCAN single point with density of states, 2 runs (9 atoms, 288 k-points, 1,815-point k-mesh for the density of states): 15 to 23 s each on 16 vCPUs.", "Of these, the runs added for the analysis of the shells (methods run: r²SCAN) used 6.1 vCPU-minutes.", "Of these, the runs added for the analysis of the Fermi level (methods run: r²SCAN) used 4.0 vCPU-minutes.", "A calculation may also rest on runs that weren't added for it."]}}